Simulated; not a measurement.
{"formula": "Ti4Cu3Zn2", "space_group": "C2/m", "property": "relaxed structure and formation energy", "method": {"name": "r²SCAN", "program": "dft", "known_error": "On alloys and other crystals with few anions or none in our tests, it missed measured formation enthalpies by 0.05 eV per atom and volumes by 1.5% on average. Its competing phases and elements may have used any of our builds. Put on one zero, their energies agreed within 0.13 meV per atom in nine of ten, but about one magnetic run in fifty ended in another state."}, "notes": ["A learned potential took the relaxation's first steps, and DFT finished it. No distortion of lower symmetry was looked for, except any that an order of spins or orbitals brings, so the crystal may be unstable against one.", "The hull is built from a list of measured and predicted phases of these elements, in the same method. Most of those were relaxed by a learned potential and then loosely by DFT, which in a few left the potential's cell as it was.", "In our tests the cohesive energies of 22 transition metals missed by 0.4 eV per atom on average, and a compound carries its elements' errors in proportion.", "The states at the Fermi level are averaged over about 0.1 eV.", "A label such as Ti1 counts that element's sites, in the structure's order.", "The formation energy is relative to ω-Ti (lower in r²SCAN than its usual form), fcc Cu and hcp Zn.", "Our list of phases has no other structure of this formula, so none was compared.", "r²SCAN can give a metal moments that are too large, or that the real one lacks, and can choose the wrong order."], "structure": {"cell": {"a": 8.651, "b": 4.024, "c": 7.971, "beta": 110.92}, "sites": [["Ti", "4i", 0.0236, 0, 0.3378], ["Ti", "4i", 0.341, 0, 0.1093], ["Cu", "2a", 0, 0, 0], ["Cu", "4i", 0.3457, 0, 0.448], ["Zn", "4i", 0.3083, 0, 0.7542]], "relaxed_in": "r²SCAN", "before_relaxation": {"source": "a calculated one from the Alexandria database", "space_group": "C2/m", "cell": {"a": 8.732, "b": 4.039, "c": 8.038, "beta": 111.27}, "sites": [["Ti", "4i", 0.0232, 0, 0.3367], ["Ti", "4i", 0.3394, 0, 0.1082], ["Cu", "2a", 0, 0, 0], ["Cu", "4i", 0.3465, 0, 0.4481], ["Zn", "4i", 0.3095, 0, 0.7555]]}}, "values": {"formation_energy_eV_per_atom": -0.131, "energy_above_hull_meV_per_atom": 63, "cohesive_energy_eV_per_atom": 3.84, "band_gap_eV": 0.0, "states_at_fermi_level_per_eV_per_atom": 0.65, "unenhanced_sommerfeld_coefficient_mJ_per_K2_per_mol_of_atoms": 1.52, "density_g_per_cm3": 6.57, "volume_Å3_per_atom": 14.4, "magnetic_order": "antiferromagnetic", "kind_of_order_is_decided_in_this_method": true, "net_moment_μB_per_formula_unit": 0.0, "dimensions_of_bonding": 3, "is_polar": false, "nearest_neighbours_Å": {"Cu–Cu": 2.5, "Cu–Zn": 2.57, "Ti–Cu": 2.61}, "neighbours": {"Ti1": "6 Cu at 2.61 to 2.86 Å, 3 Zn (1 at 2.70 and 2 at 2.73 Å) and 3 Ti (1 at 2.76 and 2 at 2.79 Å) [cuboctahedron]", "Ti2": "4 Cu (1 at 2.69, 2 at 2.75 and 1 at 2.76 Å), 4 Zn (1 at 2.74, 2 at 2.81 and 1 at 2.83 Å) and 4 Ti (2 at 2.76 and 2 at 2.79 Å) [cuboctahedron]", "Cu1": "8 Ti (2 at 2.63, 4 at 2.75 and 2 at 2.76 Å) and 4 Zn at 2.88 Å [cuboctahedron]", "Cu2": "3 Cu (1 at 2.50 and 2 at 2.91 Å), 3 Zn (1 at 2.57 and 2 at 2.62 Å) and 6 Ti at 2.61 to 2.86 Å [cuboctahedron]", "Zn": "5 Cu (1 at 2.57, 2 at 2.62 and 2 at 2.88 Å) and 7 Ti at 2.70 to 2.83 Å [cuboctahedron]"}, "lowest_mixture_of_other_formulas": [{"formula": "Ti3Cu4", "space_group": "I4/mmm", "share_of_atoms": 0.518, "formation_energy_eV_per_atom": -0.14, "structure_is_from": "the Materials Project"}, {"formula": "TiZn", "space_group": "P4/mmm", "share_of_atoms": 0.407, "formation_energy_eV_per_atom": -0.263, "structure_is_by_analogy": true}, {"formula": "TiCu2Zn", "space_group": "Fm-3m", "share_of_atoms": 0.074, "formation_energy_eV_per_atom": -0.19, "structure_is_from": "the Materials Project"}], "energy_above_that_mixture_meV_per_atom": 63}, "run_times": {"relaxation_and_ground_state": ["The learned potential PET-MAD, first guess at the structure, which DFT may not use (9 atoms): 16 s on 4 vCPUs (AMD EPYC).", "r²SCAN single point, 2 runs (9 atoms): 13 s (72 k-points, spin-polarised) and 16 s (400 k-points, light settings) on 4 vCPUs (AMD EPYC).", "r²SCAN single point, 33 runs (spin-polarised): from 8 s (9 atoms, 400 k-points, light settings) to 83 s (36 atoms, 120 k-points, light settings) on 16 vCPUs, summing to 14 min.", "r²SCAN relaxation, 3 runs (spin-polarised): from 24 s (9 atoms, 288 k-points, 7 steps) to 84 s (18 atoms, 400 k-points, 4 steps) on 16 vCPUs (AMD EPYC), summing to 2.3 min.", "r²SCAN single point, 2 runs (18 atoms, 240 k-points, spin-polarised, light settings): 49 to 56 s each on 16 vCPUs (AMD EPYC).", "r²SCAN single point with band energies (18 atoms, 400 k-points, bands at 277 k-points, spin-polarised): 86 s on 16 vCPUs (AMD EPYC).", "Together these used 5.3 vCPU-hours."]}}